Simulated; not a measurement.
{"formula": "ZnS2", "space_group": "Pa-3", "property": "the band gap in the modified Becke–Johnson potential, a semilocal stand-in for a hybrid", "method": {"name": "the mBJ potential, starting from the crystal as relaxed in r²SCAN", "program": "VASP 6.6.1", "run_in": "mBJ", "in_general": "Tran and Blaha's potential (2009) is made for gaps. It is self-consistent on the ground state's structure and magnetic order, without spin–orbit coupling. In our tests against measured gaps, it erred by 0.2 eV without bias for 29 common s–p semiconductors, where r²SCAN was 0.55 too low. mBJ averaged 0.7 too low for wide-gap insulators, 0.4 for empty d shells and 1.3 for copper(I). Open d shells can be far off. VASP gives the potential and its levels, and our own scripts find the band edges.", "caveats": ["The authors of mBJ fitted its two parameters to the measured band gaps of 23 solids, and this crystal may have been among them."]}, "structure": {"cell": {"a": 5.949}, "sites": [["Zn", "4a", 0, 0, 0], ["S", "8c", 0.3994, 0.3994, 0.3994]], "relaxed_in": "r²SCAN", "starting_structure": "a calculated one from the Materials Project"}, "values": {"band_gap_in_mBJ_in_eV": 2.44, "excess_of_the_least_direct_gap_over_the_band_gap_in_mBJ_in_eV": 0.13}, "notes_on_the_results": {"notes": ["Band gap in mBJ, by VASP, on the structure that r²SCAN gave: 2.44 eV, indirect, from Γ to a point near k = (0.24, 0.24, 0.24). The least direct gap is 2.57 eV, at Γ. Here k is in the reciprocal axes of the conventional cell.", "The potential's strength c, which follows from the cell's mean of |∇ρ|/ρ, is 1.26. Becke and Johnson's own potential has c = 1.", "Band gap in r²SCAN itself, by our DFT code in the ground state: 1.81 eV, indirect, from Γ to a point near k = (0.23, 0.23, 0.23)."]}, "run_times": {"this_calculation": ["VASP, mBJ ground state and band-edge search (12 atoms, 54 k-points): 2.4 min on 16 vCPUs (Intel Xeon)."]}}